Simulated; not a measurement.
{"formula": "La2NiRh3As4", "space_group": "P-4m2", "property": "Bader charges", "method": {"name": "r²SCAN, with Bader's analysis of the density", "program": "our DFT code", "known_error": "In our tests on over 100 crystals, our DFT code's and VASP's mean charges of an element differed by 0.01 e in the median, and by about 0.3 e at most, in perchlorates, where our DFT code's match a calculation with all the electrons."}, "notes": ["Sites are numbered by element in the order of the structure's list, and are given only where an element's atoms differ by 0.05 e or more.", "A Bader charge is not an oxidation state: in a salt it's usually smaller, and in an alloy it also counts how the atoms share the space.", "Our own script averages the atoms' charges, and gives any maximum of the density on a bond between two like atoms of a non-metal or metalloid to those atoms.", "Electrons between the atoms, as in an electride, count as an atom's unless the density has a maximum there."], "structure": {"cell": {"a": 4.351, "c": 9.711}, "sites": [["La", "2g", 0, 0.5, 0.2504], ["Ni", "1a", 0, 0, 0], ["Rh", "1b", 0.5, 0.5, 0], ["Rh", "2g", 0, 0.5, 0.6168], ["As", "1c", 0.5, 0.5, 0.5], ["As", "1d", 0, 0, 0.5], ["As", "2g", 0, 0.5, 0.873]], "relaxed_in": "r²SCAN", "starting_structure": "a calculated one from the Alexandria database"}, "values": {"mean_charges_e": {"La": 1.59, "Ni": -0.04, "Rh": -0.53, "As": -0.39}, "charges_of_unlike_sites_e": {"Rh1": -0.49, "Rh2": -0.56, "As1": -0.24, "As2": -0.23, "As3": -0.54}, "mean_basin_volumes_Å3": {"La": 20.8, "Ni": 14.0, "Rh": 18.3, "As": 18.3}}, "ground_state": {"method": "r²SCAN", "program": "our DFT code", "energy_above_hull_meV_per_atom": 34, "magnetic_order": "none"}, "run_times": {"this_property": ["Our DFT code, r²SCAN single point with Bader charges (10 atoms, 512 k-points): 58 s on 4 vCPUs (AMD EPYC)."]}}